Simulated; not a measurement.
{"material": "amorphous Ti₇₂Ba₂₈ oxide", "family": "optical oxide films and glasses", "design": {"base": "Ti", "second": "Ba", "second_percent": 28, "third": null, "third_percent": 0, "fourth": null, "fourth_percent": 0}, "nominal_atomic_percent": {"Ba": 10.29, "O": 63.24, "Ti": 26.47}, "method": "One cell of this glass, which learned potentials quenched from the melt and DFT then relaxed. One cell's values scatter about the glass's. Springs kept the hot anions from pairing. So fast a quench leaves more disorder than a real glass has, and the composition may really crystallise or unmix. VASP then calculated the cells in r²SCAN+rVV10 at one k-point, without spin. A cell counts as relaxed if no force is over 0.15 eV/Å. A learned potential proposes how the ions follow a strain or a field, and directions in which it slides are pinned. That can leave one cell's modulus a fifth too high. The moduli are Voigt's averages, an upper bound. Neighbours are counted within 1.32 times the cation's usual distance to its three nearest anions, and their means are over the cations. The mean bond length averages each kind of bond's median. The formation energy is from the elements' crystals and molecules, whose runs had their own cutoff and k-meshes, with no correction. The electrons' responses are plain r²SCAN's. The spectrum is of independent electrons on a finer mesh, with the empty bands raised by HSE06's shift. Tauc's line is fitted where α is 30,000 to 200,000 per cm, and no gap is given where it ends well below the cells' lowest transitions. The index is at 633 nm, from ε∞ in a finite field, with that spectrum's dispersion.", "check_against_measurements": {"summary": "Against measurements on dense films and bulk glasses of oxides and oxynitrides, this method's mean error, and its root-mean-square error in a change, were: density 1% low and 5% (45 cases); Young's modulus 18% low and 21% (29 cases); index 1% high and 3% (34 cases); dielectric constant κ 3% low and 37% (76 cases); Tauc gap 13% low and 23% (31 cases, and 1 with no value). Over amorphous materials of all sorts, they were 1% high and 2% for 50 bond lengths, and 1% high and 13% for 53 coordination numbers. No formation energy or thermal conductivity was compared.", "properties": {"density": {"bar": "met", "least_change_taken_as_resolved": "12%"}, "Young's modulus": {"bar": "missed, with an error in a change of 21% (23% among films), against a bar of 11% and 64% for predicting no change", "least_change_taken_as_resolved": "26%"}, "refractive index": {"bar": "missed, with an error in a change of 4.1% among films, against a bar of 3.5% and 19% for predicting no change", "least_change_taken_as_resolved": "7%"}, "dielectric constant κ": {"bar": "missed, with an error in a change of 37% (45% among films), against a bar of 15% and 90% for predicting no change", "least_change_taken_as_resolved": "57%"}, "Tauc gap": {"bar": "missed, with an error in a change of 23%, against a bar of 9% and 39% for predicting no change", "least_change_taken_as_resolved": "26%"}, "mean bond length": {"bar": "missed, with an error in a change of 2.7% among films, against a bar of 2% and 22% for predicting no change", "least_change_taken_as_resolved": "4%"}, "mean coordination number": {"bar": "missed, with an error in a change of 13% (15% among films), against a bar of 10% and 69% for predicting no change", "least_change_taken_as_resolved": "17%"}}}, "atoms_in_the_cell": {"Ba": 10, "O": 62, "Ti": 26}, "density_g_per_cm3": 4.391, "youngs_modulus_gpa": 73.495, "mean_coordination": 6.25, "mean_bond_length_angstrom": 2.284, "formation_energy_ev_per_atom": -3.364, "static_dielectric_constant": 20.865, "refractive_index": 2.126, "tauc_gap_ev": 4.344, "bulk_modulus_gpa": 65.375, "shear_modulus_gpa": 27.995, "electronic_dielectric_constant": 4.305, "hse06_gap_between_levels_at_gamma_ev": 4.292, "failures": [], "structure_from_the_learned_potential": {"cubic_cell_side_angstrom": 11.073, "positions_angstrom": {"Ba": [[8.651, 10.524, 1.31], [3.611, 7.149, 3.267], [10.321, 2.893, 2.929], [6.067, 2.391, 0.994], [2.776, 8.1, 6.874], [3.823, 11.028, 3.429], [10.191, 2.393, 9.54], [1.655, 8.728, 11.011], [2.374, 4.063, 8.482], [6.652, 7.609, 8.867]], "O": [[0.358, 6.883, 6.382], [5.598, 10.128, 7.805], [7.696, 10.439, 5.009], [4.596, 9.182, 5.271], [2.188, 10.01, 8.5], [9.242, 1.366, 5.237], [5.69, 0.035, 1.756], [7.866, 0.536, 7.348], [6.355, 4.837, 7.94], [10.677, 4.71, 8.09], [7.517, 4.157, 10.369], [3.011, 0.036, 10.867], [0.894, 6.073, 9.91], [3.368, 2.04, 5.027], [10.276, 4.5, 5.278], [0.815, 0.897, 3.771], [1.488, 3.649, 4.662], [5.833, 2.123, 8.088], [8.503, 3.29, 7.613], [10.192, 4.307, 0.453], [2.063, 9.094, 4.155], [1.654, 11.034, 5.938], [2.759, 6.081, 0.82], [8.694, 8.044, 1.907], [7.914, 5.591, 1.755], [3.861, 9.06, 1.583], [8.036, 10.025, 9.588], [6.49, 2.866, 5.354], [10.514, 10.062, 10.571], [2.628, 5.701, 5.448], [1.287, 4.477, 2.161], [3.932, 6.202, 9.088], [0.299, 1.346, 0.852], [5.871, 6.508, 0.283], [7.77, 5.241, 5.578], [7.756, 1.692, 2.99], [3.533, 0.985, 7.654], [9.073, 6.592, 10.082], [6.657, 8.877, 0.598], [11.024, 6.881, 1.289], [9.061, 6.51, 7.387], [4.358, 4.105, 0.112], [10.525, 9.571, 5.546], [5.402, 5.815, 5.115], [9.046, 7.438, 4.592], [0.485, 6.613, 3.731], [5.459, 0.267, 10.159], [10.554, 0.056, 7.905], [1.49, 1.496, 9.35], [3.105, 2.109, 1.627], [6.308, 7.478, 3.242], [5.592, 0.587, 5.41], [7.693, 1.705, 9.879], [1.784, 3.547, 10.969], [0.992, 2.217, 6.923], [6.749, 7.982, 6.15], [4.292, 9.015, 9.88], [8.82, 9.129, 7.257], [3.905, 4.327, 3.133], [10.89, 8.224, 8.564], [10.796, 9.38, 2.805], [4.28, 3.733, 6.483]], "Ti": [[10.491, 6.448, 8.882], [3.9, 10.641, 9.246], [3.308, 4.051, 4.806], [6.102, 4.495, 6.127], [6.945, 0.283, 8.962], [7.087, 3.32, 8.73], [0.755, 5.579, 5.094], [0.713, 10.144, 4.321], [9.86, 9.745, 9.002], [2.96, 3.897, 1.463], [1.867, 1.58, 0.166], [9.801, 7.918, 6.248], [8.649, 5.233, 0.183], [0.75, 5.374, 0.641], [9.098, 10.87, 6.277], [4.735, 1.801, 6.58], [9.309, 4.734, 6.763], [7.448, 1.349, 4.684], [1.545, 1.761, 5.28], [4.254, 5.897, 10.781], [6.996, 7.331, 1.593], [6.019, 9.836, 6.021], [5.097, 9.877, 0.592], [10.227, 7.692, 2.819], [7.079, 6.863, 4.856], [1.397, 0.468, 7.81]]}}, "structure_relaxed_by_dft": {"cubic_cell_side_angstrom": 11.093, "positions_angstrom": {"Ba": [[8.666, 10.542, 1.282], [3.627, 7.151, 3.27], [10.365, 2.878, 2.948], [6.075, 2.374, 0.954], [2.695, 8.195, 6.805], [3.837, 11.041, 3.444], [10.218, 2.415, 9.562], [1.665, 8.726, 10.993], [2.38, 4.083, 8.501], [6.66, 7.636, 8.885]], "O": [[0.345, 6.889, 6.38], [5.598, 10.14, 7.819], [7.721, 10.461, 5.015], [4.622, 9.194, 5.277], [2.203, 10.048, 8.529], [9.278, 1.359, 5.237], [5.686, 0.035, 1.757], [7.884, 0.513, 7.351], [6.369, 4.846, 7.954], [10.693, 4.73, 8.115], [7.543, 4.143, 10.395], [3.037, 0.044, 10.889], [0.871, 6.068, 9.948], [3.386, 2.031, 5.041], [10.293, 4.502, 5.289], [0.857, 0.878, 3.775], [1.487, 3.628, 4.671], [5.876, 2.109, 8.1], [8.527, 3.303, 7.631], [10.195, 4.309, 0.492], [2.066, 9.104, 4.17], [1.658, 11.039, 5.965], [2.765, 6.089, 0.821], [8.698, 8.063, 1.898], [7.903, 5.608, 1.766], [3.856, 9.075, 1.587], [8.06, 10.046, 9.599], [6.519, 2.872, 5.381], [10.543, 10.089, 10.585], [2.621, 5.707, 5.444], [1.287, 4.492, 2.171], [3.924, 6.202, 9.114], [0.293, 1.354, 0.853], [5.879, 6.519, 0.275], [7.785, 5.276, 5.611], [7.767, 1.691, 2.998], [3.553, 1.003, 7.671], [9.061, 6.594, 10.114], [6.654, 8.904, 0.593], [11.033, 6.902, 1.292], [9.077, 6.532, 7.419], [4.357, 4.106, 0.111], [10.547, 9.579, 5.554], [5.422, 5.836, 5.108], [9.048, 7.457, 4.593], [0.468, 6.629, 3.737], [5.483, 0.263, 10.172], [10.591, 0.054, 7.913], [1.492, 1.509, 9.378], [3.102, 2.108, 1.626], [6.312, 7.506, 3.236], [5.617, 0.591, 5.431], [7.725, 1.695, 9.889], [1.772, 3.547, 11.0], [1.018, 2.222, 6.945], [6.79, 8.008, 6.158], [4.3, 9.03, 9.909], [8.852, 9.153, 7.267], [3.886, 4.329, 3.143], [10.901, 8.235, 8.6], [10.802, 9.395, 2.818], [4.299, 3.74, 6.493]], "Ti": [[10.485, 6.464, 8.92], [3.922, 10.65, 9.256], [3.301, 4.047, 4.819], [6.127, 4.512, 6.123], [6.966, 0.291, 8.971], [7.099, 3.342, 8.739], [0.749, 5.585, 5.096], [0.703, 10.153, 4.314], [9.88, 9.769, 9.017], [2.958, 3.897, 1.454], [1.871, 1.573, 0.171], [9.799, 7.92, 6.247], [8.653, 5.234, 0.205], [0.738, 5.382, 0.66], [9.131, 10.884, 6.278], [4.758, 1.815, 6.592], [9.337, 4.748, 6.784], [7.474, 1.348, 4.694], [1.568, 1.748, 5.296], [4.259, 5.903, 10.805], [7.0, 7.358, 1.586], [6.038, 9.855, 6.038], [5.088, 9.9, 0.596], [10.232, 7.699, 2.817], [7.077, 6.882, 4.853], [1.398, 0.485, 7.832]]}}, "run_times": ["melt and quench on the learned potential PET-MAD-S 1.6 (with VASP's single points, to correct its pressure), 6 runs (98 to 100 atoms): 5,301 to 6,406 s each on 4 vCPUs (AMD EPYC, Intel Xeon).", "r²SCAN+rVV10 relaxation in VASP, 6 runs (98 to 100 atoms): 1,167 to 5,300 s each on 16 vCPUs (AMD EPYC, Intel Xeon).", "r²SCAN response to a field in VASP, 4 runs (98 atoms): 1,116 to 2,567 s each on 16 vCPUs (AMD EPYC, Intel Xeon).", "r²SCAN+rVV10 force constants in VASP, 4 runs (98 atoms): 705 to 1,806 s each on 16 vCPUs (AMD EPYC, Intel Xeon).", "r²SCAN+rVV10 elastic constants in VASP, 6 runs (98 to 100 atoms): 1,352 to 2,993 s each on 16 vCPUs (AMD EPYC, Intel Xeon).", "HSE06 levels in VASP, 4 runs (98 atoms): 244 to 443 s each on 16 vCPUs (AMD EPYC, Intel Xeon).", "r²SCAN optical spectrum in VASP, 4 runs (98 atoms): 818 to 1,521 s each on 16 vCPUs (AMD EPYC, Intel Xeon)."]}